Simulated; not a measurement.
{"formula": "Co2B", "space_group": "Pnma", "property": "surface energy and work function", "of": {"face": "(1 0 0)", "terminations": ["half a plane of Co, with Co at 0.21 Å beneath it as cut", "half a plane of Co, with Co at 0.66 Å and 2 B at 1.18 Å beneath it as cut"]}, "method": {"name": "r²SCAN on a slab", "program": "dft", "known_error": "In our r²SCAN tests on four faces of Fe and Ni, work functions were 0.25 to 1.0 eV too low, and Fe's mean surface energy matched measurement; other magnets' are untested."}, "notes": ["The slab was started in the crystal's magnetic order, and no other was tried at the face.", "The surface stress is rough: in our test on one face of a metal, it went from 0.8 to 1.9 N/m with the mesh and the thickness.", "The moments are sizes, for each element's outermost atoms, however deep those lie. Each is within a sphere whose radius is about 0.4 of its atom's shortest bond, so a change in that bond at the face changes the value by that alone.", "The cut leaves half of one plane on each side, and a face that ends in a whole plane can have very different values.", "The cut breaks 54.4 Co–Co (2.39 to 2.75 Å) and 32.1 Co–B (2.06 to 2.40 Å) bonds per nm², for the two new faces together.", "The slab's two sides differ, so its energy and stress are their means, and any pair of numbers is in the order of the terminations.", "The slab is bare and stoichiometric. A learned potential (PET-OMat) chose its cut and starting positions, from which r²SCAN relaxed it, with its middle held. A reconstruction may have been missed, and no other thickness was tried.", "The remaining notes are on the crystal's structure and ground state.", "r²SCAN puts the magnetic metals Cr, Fe and Co too low in energy beside many of their compounds, so one that has been made can seem unstable, most of all where that element is among its competing phases.", "r²SCAN can give a metal moments that are too large, or that the real one lacks, and can choose the wrong order."], "caution": "The crystal's structure or ground state is in some doubt; see the notes after the results.", "values": {"mean_surface_energy_J_per_m2": 2.67, "work_function_eV": [4.42, 4.27], "mean_tensile_surface_stress_averaged_over_directions_N_per_m": 3.6, "outer_atoms_move_out_from_slab_middle_A": [{"Co": -0.17}, {"Co": -0.29}], "moment_within_spheres_of_topmost_atoms_μB": [{"Co": 1.79}, {"Co": 1.95}], "their_moment_within_spheres_in_the_crystal_μB": [{"Co": 1.44}, {"Co": 1.44}]}, "structure": {"cell": {"a": 5.15, "b": 3.302, "c": 6.127}, "sites": [["Co", "4c", 0.02, 0.25, 0.1723], ["Co", "4c", 0.1489, 0.25, 0.5659], ["B", "4c", 0.2534, 0.25, 0.8847]], "relaxed_in": "r²SCAN", "starting_structure": "a calculated one from the Alexandria database", "slab": {"atoms": 48, "thickness_A": 10.3, "surface_cell": {"a": 6.13, "b": 6.6, "gamma": 90.0}}}, "ground_state": {"method": "r²SCAN", "program": "dft", "energy_above_hull_meV_per_atom": 104, "magnetic_order": "ferromagnetic"}, "notes_on_the_results": {"notes": ["Another cut of this face gives 2.6 J/m², as the mean of its two sides.", "The remaining notes are on the crystal's structure and ground state.", "Another structure of this formula, a measured one (COD 1511063) in space group I4/mcm, lies 95 meV per atom below the crystal."]}, "run_times": {"this_property": ["The learned potential PET-OMat, first guess at the structure, which DFT may not use (12 atoms): 16 s on 4 vCPUs (Intel Xeon).", "The learned potential PET-OMat, screening and relaxations of candidate slabs, 3 runs (at most 96 atoms): from 60 s (1 face) to 2.1 min (13 faces) on 16 vCPUs, summing to 4.3 min.", "r²SCAN relaxation in a fixed cell, 4 runs (spin-polarised, cell with vacuum): from 70 s (24 atoms, 77 k-points, 6 steps) to 12 min (48 atoms, 36 k-points, 7 steps) on 16 vCPUs (Intel Xeon), summing to 22 min.", "r²SCAN single point, 8 runs (spin-polarised): from 34 s (12 atoms, 2,057 k-points) to 5.2 min (72 atoms, 63 k-points, cell with vacuum) on 16 vCPUs, summing to 17 min.", "Together these used 12 vCPU-hours.", "These runs were for 4 cuts of its faces together."]}}